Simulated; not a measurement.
{"formula": "Tl2MgSn2S6", "space_group": "C2/m", "property": "electric field gradients and quadrupole couplings", "method": {"name": "r²SCAN+rVV10", "program": "dft", "known_error": "In our tests on 74 crystals, 83 quadrupole couplings of various elements lay typically 10% from the measured ones, and within 25% four times in five, though small ones can be far off."}, "notes": ["The gradients are for atoms at rest. Vzz is the tensor's principal value of largest size. A coupling is the size of eQVzz/h, for the isotope's tabulated quadrupole moment Q (Stone, IAEA, INDC(NDS)-0833, 2021). A site's number counts its element's sites in the structure's order.", "Spin–orbit coupling is left out, which can move the gradients at and beside Tl and Sn. In our tests it moved some heavy elements' by next to nothing, and Bi's in Bi₂Se₃ by over half.", "We haven't compared a gradient at Tl with measurement, so the known error doesn't cover it.", "The remaining notes are on the crystal's structure and ground state.", "Without spin–orbit coupling, a narrow gap in r²SCAN+rVV10 of a compound of Sb, Te, Hg or Tl can be too wide as well as too narrow."], "values": {"sites": {"Tl": {"Vzz_1e21_V_per_m2": -10.4, "asymmetry": 0.02}, "Mg": {"Vzz_1e21_V_per_m2": 0.21, "asymmetry": 0.79, "Vzz_axis": "at 51° to its shortest bond (to S)", "isotope": "25Mg", "quadrupole_coupling_size_MHz": 1.03, "highest_NQR_line_MHz": 0.283}, "Sn": {"Vzz_1e21_V_per_m2": 1.79, "asymmetry": 0.31}, "S1": {"Vzz_1e21_V_per_m2": -9.4, "asymmetry": 0.4, "isotope": "33S", "quadrupole_coupling_size_MHz": 15.8, "highest_NQR_line_MHz": 8.1}, "S2": {"Vzz_1e21_V_per_m2": -7.82, "asymmetry": 0.47, "isotope": "33S", "quadrupole_coupling_size_MHz": 13.1, "highest_NQR_line_MHz": 6.81}}}, "structure": {"cell": {"a": 6.469, "b": 11.167, "c": 7.813, "beta": 105.46}, "sites": [["Tl", "4g", 0, 0.1626, 0], ["Mg", "2c", 0, 0, 0.5], ["Sn", "4h", 0, 0.3327, 0.5], ["S", "4i", 0.2802, 0, 0.3116], ["S", "8j", 0.231, 0.1697, 0.6909]], "relaxed_in": "r²SCAN+rVV10", "starting_structure": "a guess, made by putting other elements into another crystal's structure, and relaxing or resizing it with learned potentials"}, "ground_state": {"method": "r²SCAN+rVV10", "program": "dft", "energy_above_hull_meV_per_atom": 0, "magnetic_order": "none"}, "run_times": {"this_property": ["r²SCAN+rVV10 single point with electric field gradients (11 atoms, 180 k-points): 9 s on 16 vCPUs (AMD EPYC)."]}}